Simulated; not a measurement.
{"formula": "BaAl(BO3)F2", "space_group": "P-62c", "property": "lattice thermal conductivity", "of": {"temperature_K": 600}, "method": {"name": "the phonons' Boltzmann equation with three-phonon, four-phonon and isotope scattering, and wave-like tunnelling between branches, on forces from r²SCAN", "program": "The DFT code, phono3py 4.13 and FourPhonon 1.3, with our own scripts for the force constants", "known_error": "In our test of r²SCAN near 300 K on 7 crystals with such strongly damped phonons, it was typically a factor of 1.4 from the measured value, and mostly too low."}, "notes": ["The conductivity is a mean over directions, for the perfect lattice as it is at 0 K, whether or not that survives to this temperature.", "The force constants were fitted to the forces in 84 randomly displaced supercells, with Born charges found by perturbation theory with r²SCAN.", "The strongest bonds set the cubic forces' share, which says little of a loosely held atom.", "The carriers' medians are weighted by the heat that each mode carries, and that of the free path needn't be the product of the other two. These medians follow whichever modes still carry the heat, so more scattering can raise them.", "Branches are counted from the lowest at each wavevector.", "The phonons' mesh has 405 wavevectors, and a listed mode's share of the heat is that of all its equivalent wavevectors together. The modes nearest Γ also stand for the longer waves that the mesh misses, so their shares, and those of the lowest frequencies, depend on the mesh. The four-phonon rates are sampled at random, so the lifetime and share of a mode that is scattered mostly that way can be far off.", "Tunnelling between branches is in the conductivity, and is left out of the shares of the heat and of the medians.", "The grains' walls are taken to scatter every phonon. The values by axis within one grain have the bulk crystal's tunnelling.", "Wavevectors q are in the reciprocal axes of the conventional cell.", "The remaining notes are on the crystal's structure and ground state.", "The gap in r²SCAN is typically 20 to 30% too narrow, by our tests."], "caution": "Some of these results are doubtful; see the notes after them.", "structure": {"cell": {"a": 4.887, "c": 9.373}, "sites": [["Ba", "2a", 0, 0, 0], ["Al", "2c", "1/3", "2/3", 0.25], ["B", "2d", "2/3", "1/3", 0.25], ["O", "6h", 0.3829, 0.0555, 0.25], ["F", "4f", "1/3", "2/3", 0.0538]], "relaxed_in": "r²SCAN", "starting_structure": "a measured one from the Crystallography Open Database"}, "values": {"conductivity_W_per_m_K": 1.7, "conductivity_by_axis_W_per_m_K": {"a": 1.8, "b": 1.8, "c": 1.4}, "isotopically_pure_conductivity_W_per_m_K": 1.7, "conductivity_in_100_nm_grains_W_per_m_K": 1.5, "conductivity_by_axis_within_one_100_nm_grain_W_per_m_K": {"a": 1.7, "b": 1.7, "c": 1.2}, "frequency_below_which_heat_is_carried_in_100_nm_grains_cm-1": {"50%": 78, "90%": 464}, "percent_of_heat_by_the_lowest_three_branches_in_100_nm_grains": 49, "lattice_thermal_diffusivity_mm2_per_s": 0.56, "isochoric_heat_capacity_MJ_per_m3_K": 3.0, "heat_carriers": {"median_free_path_nm": 6.2, "median_speed_km_per_s": 2.6, "median_lifetime_ps": 2.4, "percent_of_heat_capacity_that_carries_half_the_heat": 1.1}, "frequency_below_which_heat_is_carried_cm-1": {"50%": 67, "90%": 459}, "percent_of_heat_by_frequency_cm-1": {"0 to 100": 68, "100 to 200": 7, "200 to 300": 3, "300 to 400": 10, "400 to 500": 7, "500 to 600": 2, "over 600": 4}, "percent_of_heat_by_branch": {"1": 18, "2": 19, "3": 16, "4": 3, "5": 10, "6": 5, "7 to 48": 28}, "modes_that_carry_the_most_heat": [{"branch": 3, "at": "q = (1/9, 0, 1/5)", "equivalent_wavevectors": 12, "frequency_cm-1": 60, "speed_km_per_s": 4.8, "lifetime_ps": 3.2, "percent_of_heat": 5.5}, {"branch": 3, "at": "q = (1/9, 0, 0)", "equivalent_wavevectors": 6, "frequency_cm-1": 50, "speed_km_per_s": 5.3, "lifetime_ps": 3.5, "percent_of_heat": 4.5}, {"branch": 2, "at": "q = (1/9, 0, 0)", "equivalent_wavevectors": 6, "frequency_cm-1": 27, "speed_km_per_s": 3.0, "lifetime_ps": 11, "percent_of_heat": 4.4}, {"branch": 2, "at": "q = (1/9, 0, 1/5)", "equivalent_wavevectors": 12, "frequency_cm-1": 34, "speed_km_per_s": 2.9, "lifetime_ps": 6.5, "percent_of_heat": 4.2}, {"branch": 1, "at": "q = (1/9, 0, 1/5)", "equivalent_wavevectors": 12, "frequency_cm-1": 33, "speed_km_per_s": 2.6, "lifetime_ps": 7.8, "percent_of_heat": 4.1}, {"branch": 1, "at": "q = (1/9, 0, 0)", "equivalent_wavevectors": 6, "frequency_cm-1": 26, "speed_km_per_s": 3.0, "lifetime_ps": 9.3, "percent_of_heat": 3.8}, {"branch": 3, "at": "q = (0, 0, 1/5)", "equivalent_wavevectors": 2, "frequency_cm-1": 33, "speed_km_per_s": 4.6, "lifetime_ps": 12, "percent_of_heat": 3.4}, {"branch": 1, "at": "q = (0, 0, 1/5)", "equivalent_wavevectors": 2, "frequency_cm-1": 22, "speed_km_per_s": 3.1, "lifetime_ps": 17, "percent_of_heat": 2.0}], "heat_capacity_weighted_anharmonic_linewidth_percent_of_frequency": 5.5, "that_linewidth_without_four_phonon_scattering_percent": 2.9, "cubic_forces_at_classical_thermal_displacements_percent_of_harmonic": 20, "four_phonon_percent_of_heat_carrying_phonons_scattering": 20, "tunnelling_percent_of_conductivity": 22}, "ground_state": {"method": "r²SCAN", "program": "dft", "energy_above_hull_meV_per_atom": 0, "magnetic_order": "none"}, "notes_on_the_results": {"notes": ["The conductivity would be 27% higher without four-phonon scattering, and unchanged in the relaxation-time approximation.", "Our own correction for the longest sound waves, which phono3py's mesh samples poorly, gives 11% of the conductivity.", "Tunnelling isn't calculated again for the mean values without four-phonon scattering, with one isotope of each element and in grains, but is held at 0.38 W/(m K).", "By the fitted force constants, the lowest optical mode at Γ is 80 cm⁻¹, moving the atoms mostly perpendicular to c, with 96% of its kinetic energy on Ba; and the lowest mode of the waves that double the cell, at A, is 53 cm⁻¹, moving the atoms mostly perpendicular to c, with 64% of its kinetic energy on Ba, 14% on O and 12% on F.", "At 600 K its phonons are strongly damped. Heat then also shifts their frequencies, which is left out, and can change the value by a third or more.", "A separate calculation of its harmonic spectrum, by frozen waves, found no imaginary mode at its own wavevectors.", "The remaining notes are on the crystal's structure and ground state.", "The crystal's relaxation began in space group P-6 with 16 atoms in the primitive cell, and ended within 0.03 Å of the higher symmetry of space group P-62c."]}, "run_times": {"this_property": ["Drawing of randomly displaced supercells: 2 s on 4 vCPUs (Intel Xeon).", "r²SCAN single point, 72 runs: from 7 s (80 atoms, 4 k-points) to 17 s (80 atoms, 2×2×2 k-mesh) on 16 vCPUs (AMD EPYC), summing to 13 min.", "r²SCAN single point, 16 runs (48 atoms): from 14 s (6 k-points) to 24 s (2×2×2 k-mesh) on 4 vCPUs (AMD EPYC), summing to 4.9 min.", "r²SCAN DFPT permittivity and Born charges with their ground state (16 atoms, 75 k-points, further k-points of its own for the field's response): 13 s on 16 vCPUs (AMD EPYC).", "phono3py and FourPhonon, phonon Boltzmann transport with three-phonon scattering and randomly sampled four-phonon processes, after a fit of force constants to given forces (16 atoms, 405 three-phonon q-points): 3.0 min on 16 vCPUs (AMD EPYC).", "Together these used 4.6 vCPU-hours."]}}